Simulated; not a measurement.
{"formula": "CaPmReN4", "space_group": "P2_1/m", "property": "relaxed structure and formation energy", "method": {"name": "r²SCAN", "program": "our DFT code", "known_error": "On compounds of trivalent lanthanides with 4f in the core in our tests, it missed measured volumes by 1.5% and five formation enthalpies by 0.1 eV per atom on average. Its competing phases and elements may have used any of our builds. Put on one zero, their energies agreed within 0.13 meV per atom in nine of ten, but about one magnetic run in fifty ended in another state."}, "notes": ["A learned potential took the relaxation's first steps, and DFT finished it. No distortion of lower symmetry was looked for, except any that an order of spins or orbitals brings, so the crystal may be unstable against one.", "The values with spin–orbit coupling rest on a further run, with no atom moved. All the others leave it out. In our tests on six compounds, our DFT code and VASP differed by 0.01 eV per atom on average in the coupling's effect on the formation energy.", "The hull is built from a list of measured and predicted phases of these elements, in the same method. Most of those were relaxed by a learned potential and then loosely by DFT, which in a few left the potential's cell as it was.", "The density takes Pm's mass number as 145.", "A label such as N1 counts that element's sites, in the structure's order.", "Our list of phases has no other structure of this formula, so none was compared.", "Pm is calculated as trivalent, with its 4f electrons held in the core, so their moment and levels are left out. Its PAW file is pslibrary's, regenerated with an added f projector that was set by agreement with VASP.", "Holding 4f in the core leaves false steps in formation energy from one lanthanide to the next. The energy above the hull mostly cancels these steps. A frozen 4f shell overstates the lanthanides' contraction. In our r²SCAN tests against measured cells, insulators' volumes were typically 2% too large with Pr or Nd and 1 to 2% too small with Dy to Tm, against 0.5% too large with Y, La or Lu.", "Promethium has no stable isotope, so this crystal is radioactive.", "The gap in r²SCAN is usually too narrow, but the 4f levels that are left out, above all Pr's and Tb's, can really lie inside a wide gap, and make the real one narrower still.", "Its values with spin–orbit coupling are our DFT code's without it, plus the changes that VASP finds in r²SCAN, since our DFT code can't add it with our PAW files that hold 4f electrons in the core."], "values": {"formation_energy_eV_per_atom": -1.043, "energy_above_hull_meV_per_atom": 0, "band_gap_eV": 2.36, "gap_is_direct": false, "least_direct_gap_eV": 2.52, "density_g_per_cm3": 5.45, "volume_Å3_per_atom": 18.58, "magnetic_order_without_4f_moments": "none", "formation_energy_with_spin_orbit_eV_per_atom": -1.026, "band_gap_with_spin_orbit_eV": 2.34, "least_direct_gap_with_spin_orbit_eV": 2.49, "dimensions_of_bonding": 3, "is_polar": false, "nearest_neighbours_Å": {"Re–N": 1.78, "Ca–N": 2.35, "Pm–N": 2.44}, "neighbours": {"Ca": "6 N (4 at 2.35 to 2.44 and 2 at 3.04 Å)", "Pm": "8 N (6 at 2.44 to 2.69 and 2 at 3.27 Å), 4 Re (1 at 3.16, 1 at 3.20 and 2 at 3.47 Å) and 1 Ca at 3.38 Å", "Re": "4 N (1 at 1.78, 2 at 1.81 and 1 at 1.83 Å), 4 Pm (1 at 3.16, 1 at 3.20 and 2 at 3.47 Å) and 2 Ca at 3.23 Å [ReN₄ tetrahedron, angles 103 to 113°]", "N1": "1 Re at 1.83 Å, 3 Ca (1 at 2.35 and 2 at 3.04 Å) and 1 Pm at 2.49 Å", "N2": "1 Re at 1.78 Å, 1 Ca at 2.36 Å and 3 Pm (1 at 2.69 and 2 at 3.27 Å)", "N3": "1 Re at 1.81 Å, 1 Ca at 2.44 Å and 2 Pm at 2.44 and 2.53 Å"}, "shortest_distances_of_other_pairs_Å": {"Ca–Ca": 3.85, "Pm–Pm": 3.94}, "lowest_mixture_of_other_formulas": [{"formula": "CaReN3", "space_group": "C2/c", "share_of_atoms": 0.714, "formation_energy_eV_per_atom": -0.699, "structure_is_from": "the Materials Project"}, {"formula": "PmN", "space_group": "Fm-3m", "share_of_atoms": 0.286, "formation_energy_eV_per_atom": -1.671, "structure_is_from": "the Materials Project"}], "energy_above_that_mixture_meV_per_atom": -67}, "structure": {"cell": {"a": 6.289, "b": 5.769, "c": 7.174, "beta": 91.83}, "sites": [["Ca", "2e", 0.1161, 0.25, 0.1495], ["Pm", "2e", 0.3178, 0.25, 0.5922], ["Re", "2e", 0.8168, 0.25, 0.6537], ["N", "2e", 0.0358, 0.25, 0.8277], ["N", "2e", 0.9274, 0.25, 0.4285], ["N", "4f", 0.3602, 0.5043, 0.324]], "relaxed_in": "r²SCAN", "before_relaxation": {"source": "a calculated one from the Alexandria database", "space_group": "P2_1/m", "cell": {"a": 6.307, "b": 5.845, "c": 7.181, "beta": 90.85}, "sites": [["Ca", "2e", 0.1248, 0.25, 0.1484], ["Pm", "2e", 0.3193, 0.25, 0.59], ["Re", "2e", 0.8173, 0.25, 0.6547], ["N", "2e", 0.0361, 0.25, 0.8287], ["N", "2e", 0.9338, 0.25, 0.4278], ["N", "4f", 0.3632, 0.5047, 0.3234]]}}, "notes_on_the_results": {"notes": ["Through its 6 N, Ca shares a face with 1 Pm, edges with 2 Ca, 2 Pm and 2 Re, and corners with 2 Ca (Ca–N–Ca 143°), 3 Pm and 2 Re. Through its 8 N, Pm shares a face with 1 Ca, edges with 2 Ca, 4 Pm and 4 Re, and corners with 3 Ca and 2 Pm. Through its 4 N, Re shares edges with 2 Ca and 4 Pm, and corners with 2 Ca.", "The formation energy is relative to fcc Ca, double hcp Pm, hcp Re and N₂ molecules.", "The relaxed crystal is itself among the listed phases, one from Alexandria.", "No moments survive from a start with parallel spins.", "The band gap is indirect, from a point near k = (0.24, 0, 0.06) to the zone-boundary point k = (0, 0, 0.5). The least direct gap lies at the zone-boundary point k = (0, 0, 0.5). Here k is in the reciprocal axes of the conventional cell.", "In VASP's r²SCAN, the gap with spin–orbit coupling is 2.34 eV, against 2.36 eV without it."]}, "run_times": {"relaxation_and_ground_state": ["The learned potential PET-OMat, first guess at the structure, which DFT may not use (14 atoms): 14 s on 4 vCPUs (AMD EPYC).", "Our DFT code, r²SCAN single point, 2 runs (14 atoms): 23 s (36 k-points, spin-polarised) and 38 s (144 k-points) on 4 vCPUs (Intel Xeon).", "Our DFT code, r²SCAN relaxation (14 atoms, 36 k-points, 7 steps): 9 s on 16 vCPUs (Intel Xeon).", "Our DFT code, r²SCAN single point with band energies (14 atoms, 36 k-points, bands at 97 k-points): 19 s on 16 vCPUs (Intel Xeon).", "Our DFT code, r²SCAN single point with band energies, 2 runs (14 atoms, 36 k-points): 22 s (bands at 31 k-points) and 28 s (bands at 20 k-points) on 4 vCPUs (Intel Xeon)."]}}